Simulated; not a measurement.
{"formula": "Ca3GeBr2", "space_group": "Immm", "property": "band gap", "method": {"name": "HSE06, without phonons or spin–orbit coupling, but for the values that name the coupling", "program": "dft", "known_error": "In our tests on 27 semiconductors to which it gave under 1 eV, HSE06 missed the measured gap by 0.2 eV on average."}, "notes": ["Coordinates of k are in the reciprocal axes of the conventional cell."], "values": {"band_gap_eV": 0.61, "gap_type": "indirect", "valence_top_at": "Γ", "conduction_bottom_at": "zone-boundary point k = (0, 0, 1)", "least_direct_gap_eV": 0.77, "least_direct_gap_at": "zone-boundary point k = (0, 0, 1)", "band_gap_with_spin_orbit_eV": 0.6}, "structure": {"cell": {"a": 4.353, "b": 5.88, "c": 13.346}, "sites": [["Ca", "2a", 0, 0, 0], ["Ca", "4i", 0, 0, 0.3592], ["Ge", "2d", 0.5, 0, 0.5], ["Br", "4j", 0.5, 0, 0.181]], "relaxed_in": "r²SCAN+rVV10", "starting_structure": "a calculated one, made by putting other elements into a structure from the Materials Project or the Crystallography Open Database and relaxing it with the learned potential PET-OMat"}, "ground_state": {"method": "r²SCAN+rVV10", "program": "dft", "energy_above_hull_meV_per_atom": 18, "band_gap_eV": 0.29, "magnetic_order": "none"}, "notes_on_the_results": {"notes": ["The gap with spin–orbit coupling is HSE06's, less the 0.01 eV that the coupling takes from the gap in r²SCAN on this structure."]}, "run_times": {"this_property": ["HSE06 single point with band energies, 2 runs (6 atoms, 135 k-points, bands at 4 k-points): 21 to 31 s each on 16 vCPUs (Intel Xeon).", "r²SCAN single point, 2 runs (6 atoms): 6 s (240 k-points) and 11 s (48 k-points) on 4 vCPUs (Intel Xeon).", "r²SCAN single point with band energies, 2 runs (6 atoms, 144 k-points): 8 s (bands at 8 k-points) and 12 s (bands at 136 k-points) on 4 vCPUs (Intel Xeon).", "r²SCAN+SOC single point with band energies (6 atoms, 96 k-points, with a search for the band edges over many further k-points): 6 s on 16 vCPUs (AMD EPYC).", "Together these used 18 vCPU-minutes.", "Of these, the runs added for a study of the band edges with spin–orbit coupling (methods run: r²SCAN, r²SCAN+SOC) used 4.1 vCPU-minutes.", "A calculation may also rest on runs that weren't added for it."]}}